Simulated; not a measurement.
{"formula": "SrCa4S5", "space_group": "C2/m", "property": "band gap", "method": {"name": "HSE06, without phonons or spin–orbit coupling, but for the values that name the coupling", "program": "dft", "known_error": "In our tests on 150 semiconductors to which it gave 1 to 4 eV, HSE06 missed the measured gap by 0.3 eV on average, and was up to about 1 eV too narrow in ionic ones."}, "notes": ["HSE06's band edges were sought on its k-mesh, at points where the ground state's bands lie at or near their edges, and where its own levels pointed to a narrower gap. So a place that symmetry doesn't fix is usually taken from those bands, and is only rough.", "Coordinates of k are in the reciprocal axes of the conventional cell."], "values": {"band_gap_eV": 3.41, "gap_type": "indirect", "valence_top_at": "Γ", "conduction_bottom_at": "zone-boundary point k = (1, 0, 0)", "least_direct_gap_eV": 3.97, "least_direct_gap_at": "near k = (0.73, 0, −0.03)", "band_gap_with_spin_orbit_eV": 3.38}, "structure": {"cell": {"a": 13.527, "b": 4.077, "c": 9.996, "beta": 119.49}, "sites": [["Sr", "2a", 0, 0, 0], ["Ca", "4i", 0.2001, 0, 0.7967], ["Ca", "4i", 0.4008, 0, 0.5986], ["S", "2c", 0, 0, 0.5], ["S", "4i", 0.203, 0, 0.3069], ["S", "4i", 0.3954, 0, 0.1051]], "relaxed_in": "r²SCAN", "starting_structure": "a calculated one from the Alexandria database"}, "ground_state": {"method": "r²SCAN", "program": "dft", "energy_above_hull_meV_per_atom": 11, "band_gap_eV": 2.82, "magnetic_order": "none"}, "notes_on_the_results": {"notes": ["The gap with spin–orbit coupling is HSE06's, less the 0.03 eV that the coupling takes from the gap in r²SCAN on this structure."]}, "run_times": {"this_property": ["HSE06 single point with band energies (10 atoms, 54 k-points, bands at 3 k-points): 18 s on 16 vCPUs (AMD EPYC).", "r²SCAN+SOC single point with band energies (10 atoms, 48 k-points, with a search for the band edges over many further k-points): 17 s on 16 vCPUs (AMD EPYC).", "Together these used 9.3 vCPU-minutes.", "Of these, the runs added for a study of the band edges with spin–orbit coupling (methods run: r²SCAN+SOC) used 4.5 vCPU-minutes.", "A calculation may also rest on runs that weren't added for it."]}}